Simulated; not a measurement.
{"formula": "Ca2(Cl2)(SO4)2", "space_group": "C2/m", "property": "effective masses", "method": {"name": "r²SCAN without spin–orbit coupling or phonons, as the bare bands' conductivity masses, averaged over each edge's carriers at 300 K", "program": "The DFT code and BoltzTraP2 26.3.1", "known_error": "We have no test on bands as narrow as its holes', whose masses depend strongly on the functional, and whose real carriers often hop as small polarons, while in our tests the electrons' masses of 12 semiconductors were 8% off HSE06's."}, "notes": ["A carrier's mass is the harmonic mean over directions.", "The distance to the next band is the least at one k-point, among the states within 0.1 eV of the edge.", "Values are capped at 50 mₑ. A heavier mass is only rough, and the interpolation's noise can make it far too light.", "Coordinates of k are in the reciprocal axes of the conventional cell.", "The remaining notes are on the crystal's structure and ground state.", "The gap in r²SCAN is typically 20 to 30% too narrow, by our tests."], "caution": "Some of these results are doubtful; see the notes after them.", "values": {"electron_mass_mₑ": 2.9, "electron_masses_by_direction_mₑ": {"along c": 1.1, "along b": 12, "normal to the bc plane": 18}, "electron_density_of_states_mass_mₑ": 4.3, "effective_density_of_conduction_states_at_300_K_per_cm3": 2.2e+20, "conduction_bottom_at": "zone-boundary point k = (0, 0, 0.5)", "distance_to_the_next_conduction_band_eV": 4.43, "hole_mass_mₑ": 3.7, "hole_masses_by_direction_mₑ": {"along b": 1.7, "along a": 5.0, "normal to the ab plane": "over 50"}, "hole_density_of_states_mass_mₑ": 6.5, "effective_density_of_valence_states_at_300_K_per_cm3": 4.2e+20, "valence_top_at": "zone-boundary point k = (1, 0, −0.5)", "distance_to_the_next_valence_band_eV": 0.11}, "structure": {"cell": {"a": 11.053, "b": 6.241, "c": 6.553, "beta": 100.75}, "sites": [["Ca", "4i", 0.2023, 0, 0.3158], ["S", "4i", 0.139, 0, 0.7539], ["Cl", "4i", 0.4836, 0, 0.8459], ["O", "4i", 0.0061, 0, 0.7442], ["O", "4i", 0.2052, 0, 0.969], ["O", "8j", 0.1762, 0.1894, 0.6393]], "relaxed_in": "r²SCAN", "starting_structure": "a calculated one from the Alexandria database"}, "ground_state": {"method": "r²SCAN", "program": "dft", "energy_above_hull_meV_per_atom": 78, "magnetic_order": "none"}, "notes_on_the_results": {"notes": ["Holes, whose edge lies at the zone-boundary point k = (1, 0, −0.5): 1.66 mₑ along b, 5.05 along a and 58 normal to the ab plane, with a harmonic mean of 3.66. Their density-of-states mass, with all bands and valleys, is 6.50 mₑ. At the edge's own wavevector, the next band lies 0.34 eV lower. Among the states within 0.1 eV of the edge, that vertical distance falls to about 0.11 eV.", "HSE06 puts the valence top at zone-boundary point k = (1, 0, 0), so the holes' masses may differ from these."]}, "run_times": {"this_property": ["r²SCAN single point with band energies, 5 runs (14 atoms, 48 k-points): from 7 s (bands at 72 k-points) to 21 s (bands at 320 k-points) on 16 vCPUs (Intel Xeon), summing to 73 s.", "r²SCAN single point with band energies (14 atoms, 48 k-points, bands at 1 k-point): 12 s on 4 vCPUs (Intel Xeon).", "BoltzTraP2, band interpolation and Boltzmann transport (14 atoms, 6 bands, 592 irreducible k-points): 6 s on 4 vCPUs (AMD EPYC).", "Together these used 21 vCPU-minutes."]}}